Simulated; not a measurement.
{"formula": "Zr2NiRuSb2", "space_group": "I-42d", "property": "spin–orbit splittings at the band edges", "method": {"name": "r²SCAN with spin–orbit coupling", "program": "dft", "known_error": "In our tests on 11 semiconductors with no atom heavier than tellurium, r²SCAN's split-off energies were typically 5% under the measured ones (in Carrier and Wei, arXiv:cond-mat/0403409), while its gaps are usually too narrow, and its spin splittings have had only one test against measurement (Sakano et al., arXiv:1205.3005)."}, "notes": ["The bands, and so the gap, were made self-consistent with spin–orbit coupling, with no atom moved.", "Coordinates of k are in the reciprocal axes of the conventional cell."], "caution": "The crystal's structure or ground state is in some doubt; see the notes after the results.", "values": {"r²SCAN_gap_without_the_coupling_eV": 0.63, "r²SCAN_gap_with_the_coupling_eV": 0.63, "valence_top_at": "Γ", "conduction_bottom_at": "near k = (0, 0, 0.75)", "valence_spin_splitting_meV": 0, "valence_spin_splitting_coefficient_α_eV_Å": 0.06, "conduction_spin_splitting_meV": 0}, "structure": {"cell": {"a": 6.215, "c": 12.415}, "sites": [["Zr", "8d", 0.2473, 0.25, 0.125], ["Ni", "4a", 0, 0, 0], ["Ru", "4b", 0, 0, 0.5], ["Sb", "8d", 0.7535, 0.25, 0.125]], "relaxed_in": "r²SCAN", "starting_structure": "a calculated one from the Open Quantum Materials Database"}, "ground_state": {"method": "r²SCAN", "program": "dft", "energy_above_hull_meV_per_atom": 0, "magnetic_order": "none"}, "notes_on_the_results": {"notes": ["Without the coupling, the valence edge at Γ has three levels within 201 meV. With it, the second pair of levels there lies 175 meV lower than the first, and the third 252 meV lower. The closest fit to one threefold level has a split-off energy of 101 meV. That doesn't count as a value, since unrelated levels can fit an energy so far under their spread by chance.", "Without the coupling, the conduction edge isn't a threefold level that lies clear of the other bands, so it gets no split-off energy.", "Spins at the valence edge: the band's two branches lie within 1 meV of each other. Near Γ they part by 2αk, with a linear coefficient α of 0.06 eV Å across [0 0 1] and next to nothing along it. The spins turn the opposite way to k as k goes round the point, in Dresselhaus's pattern. Their component along any one axis makes up at most 50% of their squared length, with each direction of k weighted by its splitting squared. Rashba's pattern makes up 0% of the spins' squared length, with the same weights.", "Spins at the conduction edge: the band's two branches lie within 1 meV of each other. The edge lies 0.127 Å⁻¹ from the zone-boundary point k = (0, 0, 1), where time reversal makes them meet, and 50 meV lower than the band there. That is more than the splitting, so the edge has been moved by something else, and no linear coefficient describes it.", "The remaining notes are on the crystal's structure and ground state.", "Without spin–orbit coupling, a narrow gap in r²SCAN of a compound of Sb, Te, Hg or Tl can be too wide as well as too narrow."]}, "run_times": {"this_property": ["r²SCAN+SOC single point with band energies (12 atoms, 75 k-points, with a search for the band edges over many further k-points): 48 s on 16 vCPUs (AMD EPYC)."]}}